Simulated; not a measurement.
{"series": "Atoms on a site of S, beside a vacancy on a site of S across the layer, in monolayer ZrS₂", "what_changes": "what is put in", "about": "These values are gathered from the members' own records, and the series may have further members that aren't given here. A pair of members is compared in the methods that have both. The methods disagree on it if two put it in opposite orders, each by more than any stated margin, and it's otherwise too close to tell if one is within that margin. Signs are counted likewise. A percentage is null where the mean size is within the margin. Agreement between methods doesn't show that they're right.", "quantities": [{"quantity": "the neutral defect's formation energy, with every element from its own phase, in eV", "methods_and_checks": ["Plane-wave DFT, of single defects or pairs in free-standing monolayers, in cells of 72 to 252 sites at Γ, with no spin–orbit coupling. Each charge's lowest shape and spin was searched for, and charged cells are corrected to a lone defect. HSE06, r²SCAN+rVV10 and rev-vdW-DF2 are relaxed on their own lattices. The screened hybrid, whose exact exchange follows the sheet's screening, is a single point on HSE06's structure. X_Y is X on a site of Y, v a vacancy, ad an adatom and i an interstitial. The levels missed their lab check, by about 15% of the gap against 12 that were measured on substrates, and ordered those no better than chance. HSE06's type of doping was right in 24 of 26 cases. No formation energy was checked against a measurement."], "members": [{"member": "v_S–v_S(across)", "note": "A carrier spreads over the cell, so this value depends on the cell's size. In r²SCAN+rVV10 it moves by +0.30 eV from Γ to the zone's boundary. At the charge 0, r²SCAN+rVV10 has another shape or spin than HSE06, and rev-vdW-DF2 starts from that. At the charge 0 the same atoms were 0.3 eV lower as another defect, in HSE06, which isn't counted.", "HSE06": 7.26, "r²SCAN+rVV10": 7.1, "rev-vdW-DF2": 6.22}, {"member": "Zr_S–v_S(across)", "note": "The defect overlaps its images, so this value depends on the cell's size. In r²SCAN+rVV10 it moves by +0.16 eV from Γ to the zone's boundary. In r²SCAN+rVV10 and rev-vdW-DF2 a carrier spreads over the cell, unlike in HSE06. At the charge 0, r²SCAN+rVV10 has another shape or spin than HSE06, and rev-vdW-DF2 starts from that.", "HSE06": 7.65, "r²SCAN+rVV10": 7.78, "rev-vdW-DF2": 6.97}], "agreement": {"margin": 0.1, "all methods": {"on_each_member's_sign": {"agree": 2, "disagree": 0}, "on_each_pair's_order": {"agree": 1, "disagree": 0}}, "r²SCAN+rVV10 against HSE06": {"on_each_member's_sign": {"agree": 2, "disagree": 0}, "on_each_pair's_order": {"agree": 1, "disagree": 0}, "mean_difference": -0.015, "mean_absolute_difference_as_percent_of_the_mean_size": 1.9, "mean_absolute_difference_in_changes_between_members_as_percent_of_their_mean_size": 74.4}, "rev-vdW-DF2 against HSE06": {"on_each_member's_sign": {"agree": 2, "disagree": 0}, "on_each_pair's_order": {"agree": 1, "disagree": 0}, "mean_difference": -0.86, "mean_absolute_difference_as_percent_of_the_mean_size": 11.5, "mean_absolute_difference_in_changes_between_members_as_percent_of_their_mean_size": 92.3}}}, {"quantity": "the (+1/0) level, in eV above the middle of each method's own gap", "methods_and_checks": ["Plane-wave DFT, of single defects or pairs in free-standing monolayers, in cells of 72 to 252 sites at Γ, with no spin–orbit coupling. Each charge's lowest shape and spin was searched for, and charged cells are corrected to a lone defect. HSE06, r²SCAN+rVV10 and rev-vdW-DF2 are relaxed on their own lattices. The screened hybrid, whose exact exchange follows the sheet's screening, is a single point on HSE06's structure. X_Y is X on a site of Y, v a vacancy, ad an adatom and i an interstitial. The levels missed their lab check, by about 15% of the gap against 12 that were measured on substrates, and ordered those no better than chance. HSE06's type of doping was right in 24 of 26 cases. No formation energy was checked against a measurement."], "members": [{"member": "v_S–v_S(across)", "note": "HSE06's gap is 2.05 eV. A carrier spreads over the cell, so this is a shallow, band-like level whose depth is mostly set by the cell's size, above all in the screened hybrid. In r²SCAN+rVV10 it moves by +0.05 eV from Γ to the zone's boundary. At the charge 0, r²SCAN+rVV10 has another shape or spin than HSE06, and rev-vdW-DF2 starts from that. At the charge 0 the same atoms were 0.3 eV lower as another defect, in HSE06, which isn't counted.", "HSE06": 0.79, "screened hybrid": 0.76, "r²SCAN+rVV10": 0.58, "rev-vdW-DF2": 0.38}, {"member": "Zr_S–v_S(across)", "note": "HSE06's gap is 2.05 eV. In r²SCAN+rVV10, rev-vdW-DF2 and r²SCAN+rVV10 with spin–orbit coupling a carrier spreads over the cell, unlike in HSE06. At the charge 0, r²SCAN+rVV10 has another shape or spin than HSE06, and rev-vdW-DF2 starts from that. At the charge +1 the same atoms were 0.2 eV lower as another defect, in r²SCAN+rVV10's rough search, though against the neutral state the counted one then gained most of that in the main cell.", "HSE06": 0.7, "screened hybrid": 0.69, "r²SCAN+rVV10": 0.57, "rev-vdW-DF2": 0.38}], "agreement": {"margin": 0.1, "all methods": {"on_each_member's_sign": {"agree": 2, "disagree": 0}, "on_each_pair's_order": {"agree": 0, "disagree": 0, "too_close_to_tell": 1}}, "screened hybrid against HSE06": {"on_each_member's_sign": {"agree": 2, "disagree": 0}, "on_each_pair's_order": {"agree": 0, "disagree": 0, "too_close_to_tell": 1}, "mean_difference": -0.02, "mean_absolute_difference_as_percent_of_the_mean_size": 2.7, "mean_absolute_difference_in_changes_between_members_as_percent_of_their_mean_size": null}, "r²SCAN+rVV10 against HSE06": {"on_each_member's_sign": {"agree": 2, "disagree": 0}, "on_each_pair's_order": {"agree": 0, "disagree": 0, "too_close_to_tell": 1}, "mean_difference": -0.17, "mean_absolute_difference_as_percent_of_the_mean_size": 22.8, "mean_absolute_difference_in_changes_between_members_as_percent_of_their_mean_size": null}, "rev-vdW-DF2 against HSE06": {"on_each_member's_sign": {"agree": 2, "disagree": 0}, "on_each_pair's_order": {"agree": 0, "disagree": 0, "too_close_to_tell": 1}, "mean_difference": -0.365, "mean_absolute_difference_as_percent_of_the_mean_size": 49.0, "mean_absolute_difference_in_changes_between_members_as_percent_of_their_mean_size": null}}}]}